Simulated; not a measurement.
{"title": "C₂H₅* + H* → C₂H₆(g), at two bonded surface atoms (Ga–C₂H₅ and N–H) on GaN(10-10)", "sort": "recombinative desorption", "process": "epitaxy on GaN from the vapour, or its doping, pretreatment or contamination", "equation": "C₂H₅* + H* → C₂H₆(g)", "surface": "GaN(10-10): the unreconstructed m-plane. It is clean but for the reacting site. The site is two bonded surface atoms (Ga and N), of which the first bears C₂H₅ and the second H. In the equation, * marks a group on the surface.", "series": [{"series": "recombinative desorption, as the reaction changes (crystal: GaN; face: (10-10); cover of the other sites: none; site: two bonded surface atoms)", "what_changes": "the reaction", "here": "C₂H₅* + H* → C₂H₆(g), at two bonded surface atoms (Ga–C₂H₅ and N–H)"}, {"series": "recombinative desorption, as the crystal changes (reaction: C₂H₅* + H* → C₂H₆(g); face: (10-10); cover of the other sites: none; site: two bonded surface atoms)", "what_changes": "the crystal", "here": "GaN, at two bonded surface atoms (Ga–C₂H₅ and N–H)"}, {"series": "recombinative desorption, as the face changes (reaction: C₂H₅* + H* → C₂H₆(g); crystal: GaN; cover of the other sites: none; at two bonded surface atoms (Ga–C₂H₅ and N–H))", "what_changes": "the face", "here": "(10-10)"}, {"series": "recombinative desorption, as the site changes (reaction: C₂H₅* + H* → C₂H₆(g); crystal: GaN; face: (10-10); cover of the other sites: none)", "what_changes": "the site", "here": "at two bonded surface atoms (Ga–C₂H₅ and N–H)"}], "method": {"slab": "The slab has 6 atomic layers, and was built at the bulk's r²SCAN+rVV10 lattice constants. Its lowest two layers are held, as is the underside's ending of H. The top's reconstruction and cover were chosen, and weren't tested against others. For this record DFT relaxed all but the 48 held atoms of the slab's 120 (Ga₄₈C₂H₂₂N₄₈), in a periodic cell of 12.71 by 10.35 Å at 90° (1.32 nm²) that is 25 Å high.", "dft": "Plane-wave PAW DFT in our DFT code, with a cutoff of 510 eV (around which the plane waves fade out), a 2×2 mesh of k-points shifted from Γ by 0.5 and 0.5 of a step, Gaussian smearing of 0.02 eV and a dipole correction. Each gas is one molecule in a box, at the same cutoff. Structures were converged on r²SCAN+rVV10's own forces, to 0.03 eV/Å unless a doubt says otherwise, by our optimiser, in which a learned potential only chooses the next point. Each energy is then a single point with a search for lower electronic states, magnetic ones included. The values in HSE06-D3(BJ), rev-vdW-DF2, RPBE and ωB97M-V are such single points on r²SCAN+rVV10's structures, and not those methods' own minima or saddles. RPBE has no dispersion term, so can put a state that dispersion binds, as it does a large adsorbed molecule, far too high.", "search": "Paths were searched with the potential PET-MAD (PET-MAD-S 1.6, learned from r²SCAN without spin), with D3(BJ) added. From 1 choice of reacting atoms it relaxed 108 poses with the bonds half made, tried to climb from 14 of them to saddles, and drove the bonds from 10 other starts, and found 24 paths, repeats included. One of the lowest paths was then tried in DFT. Each saddle has a negative curvature in DFT, and was followed down on both sides. A lower path, or another reaction altogether, may exist.", "zero_point_terms": "They are harmonic, from the vibrations of 14 atoms at and around the reacting bonds, with all the others held. Each is for r²SCAN+rVV10's own states, and needn't suit a method whose value is between others.", "warnings": "The optimiser's points go through the program's interface for dynamics, which can warn of a trajectory's energy whenever the search jumps to an unrelated structure. A real change of electronic state at a given structure shows against its single point, and is then listed as a doubt."}, "known_errors": ["This sort of step missed our check against measurements. Against 6 measured barriers to the desorption of H₂ from Si, Ge and diamond, and of HCl and HBr from Ge, with zero-point terms added and the lowest of our mechanisms for each, r²SCAN+rVV10 was off by 0.33 eV on average (15% of their mean size), and too high in 4. On the same structures the error was 0.34 eV (15%) in HSE06-D3(BJ), 0.43 eV (19%) in rev-vdW-DF2, 0.49 eV (21%) in RPBE. Of 8 differences over 0.3 eV between those cases, r²SCAN+rVV10 had the right sign in 8, and was off by 0.63 eV (39%) on average. Most of the references rest on desorption peaks with an assumed prefactor, and are uncertain by about 15%. The largest misses, on diamond, are each for one mechanism. ", "In 94 random steps of this kind, a second search with two to four times the tries found a path more than 0.1 eV lower, or one with no barrier, in 6, where barriers averaged 1.0 eV. Six slower ones hadn't ended, and neither search can find a mechanism that wasn't among its routes.", "On our structures, mostly of non-metals, VASP's single points repeated 133 of r²SCAN+rVV10's barriers to 0.008 eV on average (1% of their mean size), and 159 reaction energies to 0.012 eV (1%). A finer k-mesh moved such values by under 0.01 eV on average (under 1%), and by 0.17 eV at most.", "Energies are electronic ones, extrapolated to no smearing, with no zero-point, thermal or entropy terms and no spin–orbit coupling. They hold for this slab and coverage, and the slab's size wasn't varied for this case."], "reacting_bonds": {"site_and_mechanism": "the two groups join and leave", "bonds_to_form": ["C114–H113"], "bonds_to_break": ["Ga2–C114", "N6–H113"]}, "outcome": "One saddle was found on the path.", "values": [{"quantity": "barrier", "definition": "The energy of the saddle less that of the surface before the step.", "eV": {"r²SCAN+rVV10": 2.39, "HSE06-D3(BJ)": 2.45, "rev-vdW-DF2": 2.33, "RPBE": 2.34, "ωB97M-V": 2.61}, "agreement": "The slab's 4 methods with dispersion span 0.28 eV, or 12% of r²SCAN+rVV10's value.", "zero_point_term_to_add_eV": {"r²SCAN+rVV10": -0.15}}, {"quantity": "reverse barrier", "definition": "The energy of the saddle less that of the path's end.", "eV": {"r²SCAN+rVV10": 1.06, "HSE06-D3(BJ)": 1.05, "rev-vdW-DF2": 1.07, "RPBE": 1.17, "ωB97M-V": 1.2}, "agreement": "The slab's 4 methods with dispersion span 0.15 eV, or 14% of r²SCAN+rVV10's value.", "zero_point_term_to_add_eV": {"r²SCAN+rVV10": -0.13}}, {"quantity": "reaction energy", "definition": "The energy of the products apart less that of the surface before the step. It's negative where the step releases energy. The surface after is the lowest of 2 relaxed forms.", "eV": {"r²SCAN+rVV10": 1.75, "HSE06-D3(BJ)": 1.84, "rev-vdW-DF2": 1.57, "RPBE": 0.96, "ωB97M-V": 1.85}, "agreement": "The slab's 4 methods with dispersion agree on the sign, and span 0.28 eV, or 16% of r²SCAN+rVV10's value. RPBE, without dispersion, has the same sign as r²SCAN+rVV10.", "zero_point_term_to_add_eV": {"r²SCAN+rVV10": -0.06}}, {"quantity": "reaction energy before anything leaves", "definition": "The energy of the path's end less that of the surface before the step.", "eV": {"r²SCAN+rVV10": 1.33, "HSE06-D3(BJ)": 1.4, "rev-vdW-DF2": 1.26, "RPBE": 1.16, "ωB97M-V": 1.41}, "agreement": "The slab's 4 methods with dispersion agree on the sign, and span 0.15 eV, or 11% of r²SCAN+rVV10's value. RPBE, without dispersion, has the same sign as r²SCAN+rVV10.", "zero_point_term_to_add_eV": {"r²SCAN+rVV10": -0.03}}, {"quantity": "desorption energy of what leaves", "definition": "The energy of the products apart less that of the path's end. It includes the surface's relaxation afterwards, and no barrier to it was searched for.", "eV": {"r²SCAN+rVV10": 0.41, "HSE06-D3(BJ)": 0.44, "rev-vdW-DF2": 0.31, "RPBE": -0.2, "ωB97M-V": 0.44}, "agreement": "The slab's 4 methods with dispersion agree on the sign, and span 0.13 eV, or 32% of r²SCAN+rVV10's value. RPBE, without dispersion, has the opposite sign to r²SCAN+rVV10.", "zero_point_term_to_add_eV": {"r²SCAN+rVV10": -0.03}}], "rate_constants": {"about": "log₁₀ of rates in s⁻¹ over one saddle at one site, by harmonic transition-state theory. Each takes its method's energies, and r²SCAN+rVV10's quantum vibrations of the atoms that the zero-point terms cover, with those under 50 cm⁻¹ raised to that. The spread is that of the methods with dispersion. It isn't the whole error, since tunnelling, other paths, anharmonic motion and the other atoms' entropy are left out. None is given where a barrier is too low for the theory, or from a molecule that the method binds by under 3kT. They haven't been checked against measurements, and aren't rates of growth or etching.", "tables": [{"of": "From the surface before the step over the saddle.", "rates": [{"celsius": 700, "log10_per_second": {"r²SCAN+rVV10": 1.6, "HSE06-D3(BJ)": 1.3, "rev-vdW-DF2": 1.9, "RPBE": 1.9, "ωB97M-V": 0.5}, "spread_in_decades": 1.4}, {"celsius": 900, "log10_per_second": {"r²SCAN+rVV10": 3.6, "HSE06-D3(BJ)": 3.4, "rev-vdW-DF2": 3.9, "RPBE": 3.9, "ωB97M-V": 2.7}, "spread_in_decades": 1.2}, {"celsius": 1100, "log10_per_second": {"r²SCAN+rVV10": 5.1, "HSE06-D3(BJ)": 4.9, "rev-vdW-DF2": 5.3, "RPBE": 5.3, "ωB97M-V": 4.3}, "spread_in_decades": 1.0}]}, {"of": "Backwards from the path's end over the saddle. The molecule can desorb instead, so this doesn't rank gases by how readily they react.", "rates": [{"celsius": 700, "log10_per_second": {"r²SCAN+rVV10": 7.3, "HSE06-D3(BJ)": 7.3, "rev-vdW-DF2": 7.2, "RPBE": null, "ωB97M-V": 6.5}, "spread_in_decades": 0.8}, {"celsius": 900, "log10_per_second": {"r²SCAN+rVV10": 8.2, "HSE06-D3(BJ)": 8.2, "rev-vdW-DF2": null, "RPBE": null, "ωB97M-V": 7.5}}, {"celsius": 1100, "log10_per_second": {"r²SCAN+rVV10": 8.8, "HSE06-D3(BJ)": 8.8, "rev-vdW-DF2": null, "RPBE": null, "ωB97M-V": 8.2}}]}]}, "states": {"about": "All of these are r²SCAN+rVV10's, unless a key names another method. An atom's number is its place in the cell, and a bonded neighbour is any atom within about 1.3 times the sum of the covalent radii, which at a saddle can be a mere contact. Energies count from the surface before the step, with any arriving gas far away. An imaginary wavenumber is from DFT's curvature along a direction that the optimiser's model gave, so its size is a lower limit. A slab's gap and edges are those of the whole thin slab at its k-points, surface states and underside included, so they aren't the material's own. Those points omit Γ, so they can overstate even the slab's gap, and serve only to compare states. Where a molecule has no bound empty level, its LUMO is a state of its box. The dipole is the whole cell's, and is positive where its positive end is on top.", "in_order": [{"state": "the surface before the step", "is": "a minimum", "energy_eV": 0.0, "lengths_Å": {"C114–H113": 3.02, "Ga2–C114": 1.97, "N6–H113": 1.02}, "bonded_neighbours_Å": {"Ga2": "C114 1.97, N23 1.97, N22 1.98, N6 1.99", "N6": "H113 1.02, Ga27 1.93, Ga26 1.93, Ga2 1.99", "H113": "N6 1.02", "C114": "H119 1.09, H120 1.10, C115 1.53, Ga2 1.97"}, "bader_charges_e": {"Ga2": 1.55, "N6": -1.48, "H113": 0.35, "C114": -0.35}, "gap_eV": {"r²SCAN+rVV10": 2.7, "HSE06-D3(BJ)": 3.53}, "band_edges_from_the_vacuum_eV": {"r²SCAN+rVV10": {"highest_filled": -5.71, "lowest_empty": -3.01}, "HSE06-D3(BJ)": {"highest_filled": -6.15, "lowest_empty": -2.62}}, "dipole_e_Å": 0.29}, {"state": "the path's start", "is": "a minimum", "energy_eV": 0.0, "lengths_Å": {"C114–H113": 3.01, "Ga2–C114": 1.97, "N6–H113": 1.02}}, {"state": "the saddle", "is": "a saddle", "energy_eV": 2.39, "lengths_Å": {"C114–H113": 1.38, "Ga2–C114": 2.2, "N6–H113": 1.46}, "angles_deg": {"Ga2–C114–H113": 54, "N6–H113–C114": 159}, "imaginary_wavenumber_per_cm": 1513, "bonded_neighbours_Å": {"Ga2": "H113 1.78, N23 1.91, N22 1.91, N6 1.92, C114 2.20", "N6": "Ga26 1.89, Ga27 1.89, Ga2 1.92", "H113": "C114 1.38, Ga2 1.78", "C114": "H119 1.10, H120 1.10, H113 1.38, C115 1.53, Ga2 2.20"}, "bader_charges_e": {"Ga2": 1.64, "N6": -1.62, "H113": 0.33, "C114": -0.41}, "gap_eV": {"r²SCAN+rVV10": 2.66, "HSE06-D3(BJ)": 3.48}, "dipole_e_Å": 0.38}, {"state": "the path's end", "is": "a minimum", "energy_eV": 1.33, "lengths_Å": {"C114–H113": 1.1, "Ga2–C114": 3.29, "N6–H113": 2.8}, "bonded_neighbours_Å": {"Ga2": "N6 1.81, N23 1.90, N22 1.90", "N6": "Ga2 1.81, Ga26 1.88, Ga27 1.89", "H113": "C114 1.10", "C114": "H119 1.09, H120 1.09, H113 1.10, C115 1.52"}, "bader_charges_e": {"Ga2": 1.56, "N6": -1.59, "H113": -0.01, "C114": 0.02}, "gap_eV": {"r²SCAN+rVV10": 2.68, "HSE06-D3(BJ)": 3.51}, "dipole_e_Å": 0.38}, {"state": "the surface after the step", "is": "a minimum", "bonded_neighbours_Å": {"Ga2": "N6 1.81, N22 1.90, N23 1.90", "N6": "Ga2 1.81, Ga26 1.88, Ga27 1.88"}, "bader_charges_e": {"Ga2": 1.55, "N6": -1.59}, "gap_eV": {"r²SCAN+rVV10": 2.66, "HSE06-D3(BJ)": 3.49}, "band_edges_from_the_vacuum_eV": {"r²SCAN+rVV10": {"highest_filled": -5.93, "lowest_empty": -3.26}, "HSE06-D3(BJ)": {"highest_filled": -6.32, "lowest_empty": -2.84}}, "dipole_e_Å": 0.14}, {"state": "the leaving gas", "is": "a molecule of C₂H₆", "lengths_Å": {"C114–H113": 1.09}, "bonded_neighbours_Å": {"H113": "C114 1.09", "C114": "H119 1.09, H120 1.09, H113 1.09, C115 1.52"}, "bader_charges_e": {"H113": -0.02, "C114": 0.06}, "homo_lumo_gap_eV": {"r²SCAN+rVV10": 8.36, "HSE06-D3(BJ)": 8.75}}]}, "structures": {"about": "Positions in Å of the reacting groups and the atoms that hold them, with the vacuum along +z. The slab is periodic in its plane, so two bonded atoms may be printed a cell apart. The minima and saddles are r²SCAN+rVV10's.", "the path's start": "Ga2 4.77 2.52 14.04; N6 4.77 4.50 13.86; N22 3.20 1.93 13.00; N23 6.33 1.93 12.99; Ga26 3.14 5.12 13.02; Ga27 6.39 5.12 13.02; H113 4.77 4.82 14.83; C114 4.92 2.02 15.94; C115 6.38 1.85 16.35; H116 6.50 1.63 17.42; H117 6.86 1.03 15.82; H118 6.97 2.77 16.18; H119 4.44 2.80 16.55; H120 4.38 1.09 16.11", "the saddle": "Ga2 4.77 2.60 13.75; N6 4.77 4.51 13.89; N22 3.17 1.90 12.98; N23 6.36 1.90 12.98; Ga26 3.19 5.13 13.08; Ga27 6.35 5.13 13.07; H113 4.81 3.73 15.13; C114 4.88 2.62 15.95; C115 6.29 2.34 16.44; H116 6.32 2.03 17.49; H117 6.75 1.51 15.87; H118 6.93 3.22 16.34; H119 4.32 3.24 16.67; H120 4.28 1.70 15.90", "the path's end": "Ga2 4.77 2.72 13.64; N6 4.77 4.52 13.89; N22 3.18 1.90 13.00; N23 6.36 1.91 12.99; Ga26 3.18 5.13 13.09; Ga27 6.36 5.13 13.08; H113 5.93 3.03 15.95; C114 6.22 2.15 16.54; C115 7.71 1.86 16.40; H116 8.05 1.14 17.14; H117 7.94 1.34 15.45; H118 8.31 2.77 16.49; H119 5.96 2.38 17.57; H120 5.62 1.29 16.23"}, "run_times": ["relaxations with the learned potential PET-MAD and D3(BJ) (120 atoms): 71 s on 8 vCPUs (AMD EPYC).", "search for the step's paths with the learned potential PET-MAD and D3(BJ) (120 atoms): 916 s on 16 vCPUs (AMD EPYC).", "r²SCAN+rVV10 relaxation in our DFT code, with the learned potential PET-MAD choosing the steps, 3 runs (112 to 120 atoms): 71 to 182 s each on 16 vCPUs (AMD EPYC, Intel Xeon).", "r²SCAN+rVV10 single point in our DFT code, with a search for lower electronic states, 7 runs (112 to 120 atoms): 109 to 325 s each on 16 vCPUs (AMD EPYC, Intel Xeon).", "r²SCAN+rVV10 search for saddles and their ends in our DFT code, with the learned potential PET-MAD choosing the steps (120 atoms): 1,005 s on 16 vCPUs (Intel Xeon).", "r²SCAN+rVV10 relaxation of a molecule in our DFT code, with the learned potential PET-MAD choosing the steps (8 atoms): 36 s on 8 vCPUs (Intel Xeon).", "r²SCAN+rVV10 single point of a molecule in our DFT code, with a search for lower electronic states (8 atoms): 29 s on 8 vCPUs (Intel Xeon).", "rev-vdW-DF2 single point of a molecule in our DFT code, with a search for lower electronic states (8 atoms): 12 s on 8 vCPUs (AMD EPYC).", "RPBE single point of a molecule in our DFT code, with a search for lower electronic states (8 atoms): 5 s on 8 vCPUs (AMD EPYC).", "HSE06-D3(BJ) single point of a molecule in our DFT code, with a search for lower electronic states (8 atoms): 12 s on 8 vCPUs (AMD EPYC).", "ωB97M-V single point of a molecule in our DFT code, with a search for lower electronic states (8 atoms): 30 s on 8 vCPUs (AMD EPYC).", "rev-vdW-DF2 single point in our DFT code, with a search for lower electronic states (120 atoms): 103 s on 16 vCPUs (AMD EPYC).", "RPBE single point in our DFT code, with a search for lower electronic states (120 atoms): 238 s on 16 vCPUs (Intel Xeon).", "HSE06-D3(BJ) single point in our DFT code, with a search for lower electronic states (120 atoms): 1,010 s on 16 vCPUs (Intel Xeon).", "ωB97M-V single point in our DFT code, with a search for lower electronic states (120 atoms): 4,113 s on 16 vCPUs (Intel Xeon).", "rev-vdW-DF2 single points on 3 structures in our DFT code, with a search for lower electronic states (120 atoms): 233 s on 16 vCPUs (AMD EPYC).", "RPBE single points on 3 structures in our DFT code, with a search for lower electronic states (120 atoms): 251 s on 16 vCPUs (AMD EPYC).", "HSE06-D3(BJ) single points on 3 structures in our DFT code, with a search for lower electronic states (120 atoms): 5,413 s on 16 vCPUs (Intel Xeon).", "ωB97M-V single points on 3 structures in our DFT code, with a search for lower electronic states (120 atoms): 7,623 s on 16 vCPUs (AMD EPYC).", "r²SCAN+rVV10 force constants by finite differences in our DFT code, 4 runs (112 to 120 atoms): 901 to 1,831 s each on 16 vCPUs (AMD EPYC, Intel Xeon).", "r²SCAN+rVV10 force constants by finite differences in our DFT code (8 atoms): 324 s on 8 vCPUs (Intel Xeon)."]}